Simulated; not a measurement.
{"formula": "CaCu3Fe2Sb2O12", "space_group": "Pn-3", "property": "infrared spectrum", "method": {"name": "r²SCAN+U (U = 2.5 eV on Fe), from the harmonic vibrations at Γ and the Born charges, with those charges from Berry phases, and with the electronic permittivity in HSE06", "program": "dft", "known_error": "In our tests of r²SCAN on 200 measured infrared and Raman lines of 41 crystals, half of the frequencies were within 1.6% and nine in ten within 7%, soft ones worst, but no intensity was compared with a measurement; none of those tests was on a magnet."}, "notes": ["In our tests HSE06's electronic permittivity was 5% below the measured one in MnO, and 7 to 25% below PBEsol+U's in four oxides.", "By symmetry, the optical modes are 3Ag + 3Eg + 13Tg, seen in Raman spectra alone; 18Tu, seen in infrared spectra alone; and 5Au + 5Eu, seen in neither.", "Only a few kinds of bond are examined in naming a mode's motion, so it may also stretch others.", "The lines are at their harmonic, transverse frequencies. Stability away from Γ wasn't calculated. Intensities are areas, averaged over directions and for a mole of the formula as it's written. A relative one has the largest as 100, and is null where symmetry forbids the line. Only the main shares of the kinetic energy are given.", "The values leave out spin–orbit coupling.", "The remaining notes are on the crystal's structure and ground state.", "r²SCAN binds monovalent Cu in oxides too weakly against divalent Cu and the metal, by about 0.1 eV for each Cu atom in our test against measurement. So it makes Cu₂O unstable against CuO and Cu, though the real one is stable.", "r²SCAN+U can choose the wrong magnetic order, or give one to a crystal that really has none."], "caution": "The crystal's structure or ground state is in some doubt; see the notes after the results.", "structure": {"origin_choice": 2, "cell": {"a": 7.506}, "sites": [["Ca", "2a", 0.25, 0.25, 0.25], ["Cu", "6d", 0.25, 0.75, 0.75], ["Fe", "4b", 0, 0, 0], ["Sb", "4c", 0.5, 0.5, 0.5], ["O", "24h", 0.0554, 0.5753, 0.7524]], "relaxed_in": "r²SCAN+U (U = 2.5 eV on Fe)", "starting_structure": "a calculated one from the Materials Project"}, "values": {"infrared_active_lines": 18, "strongest_line_cm-1": 490, "its_intensity_km_per_mol": 5085, "total_intensity_km_per_mol": 16556, "highest_polar_longitudinal_frequency_cm-1": 728, "lines": [{"frequency_cm-1": 104, "symmetry": "Tu", "relative_intensity": 4, "raman_active": false, "kinetic_energy": "Sb 44%, O 32%, Ca 18%"}, {"frequency_cm-1": 127, "symmetry": "Tu", "relative_intensity": 0, "raman_active": false, "kinetic_energy": "Cu 40%, Sb 30%"}, {"frequency_cm-1": 137, "symmetry": "Tu", "relative_intensity": 10, "raman_active": false, "kinetic_energy": "Ca 30%, Fe 23%, Cu 17%"}, {"frequency_cm-1": 145, "symmetry": "Tu", "relative_intensity": 1, "raman_active": false, "kinetic_energy": "Fe 41%, Cu 29%, Sb 19%"}, {"frequency_cm-1": 151, "symmetry": "Tg", "relative_intensity": null, "raman_active": true, "kinetic_energy": "Cu 96%"}, {"frequency_cm-1": 154, "symmetry": "Eu", "relative_intensity": null, "raman_active": false, "kinetic_energy": "Sb 55%, Fe 38%"}, {"frequency_cm-1": 171, "symmetry": "Tg", "relative_intensity": null, "raman_active": true, "kinetic_energy": "Ca 77%, Cu 16%"}, {"frequency_cm-1": 177, "symmetry": "Au", "relative_intensity": null, "raman_active": false, "kinetic_energy": "Sb 59%, Fe 34%"}, {"frequency_cm-1": 177, "symmetry": "Tu", "relative_intensity": 4, "raman_active": false, "kinetic_energy": "Cu 67%, O 15%"}, {"frequency_cm-1": 178, "symmetry": "Tg", "relative_intensity": null, "raman_active": true, "kinetic_energy": "Cu 54%, O 43%"}, {"frequency_cm-1": 205, "symmetry": "Tg", "relative_intensity": null, "raman_active": true, "kinetic_energy": "Cu 52%, O 32%, Ca 17%"}, {"frequency_cm-1": 207, "symmetry": "Tu", "relative_intensity": 0, "raman_active": false, "kinetic_energy": "Cu 33%, Fe 25%, Sb 19%"}, {"frequency_cm-1": 225, "symmetry": "Tu", "relative_intensity": 3, "raman_active": false, "kinetic_energy": "O 55%, Fe 33%"}, {"frequency_cm-1": 231, "symmetry": "Tg", "relative_intensity": null, "raman_active": true, "kinetic_energy": "O 88%"}, {"frequency_cm-1": 257, "symmetry": "Tu", "relative_intensity": 58, "raman_active": false, "kinetic_energy": "O 48%, Fe 40%"}, {"frequency_cm-1": 262, "symmetry": "Au", "relative_intensity": null, "raman_active": false, "kinetic_energy": "Fe 51%, O 26%, Sb 23%"}, {"frequency_cm-1": 266, "symmetry": "Eu", "relative_intensity": null, "raman_active": false, "kinetic_energy": "Fe 48%, Sb 28%, O 24%"}, {"frequency_cm-1": 269, "symmetry": "Tg", "relative_intensity": null, "raman_active": true, "kinetic_energy": "O 74%, Cu 25%"}, {"frequency_cm-1": 280, "symmetry": "Tu", "relative_intensity": 13, "raman_active": false, "kinetic_energy": "O 47%, Fe 22%, Sb 17%"}, {"frequency_cm-1": 285, "symmetry": "Eg", "relative_intensity": null, "raman_active": true, "kinetic_energy": "O 100%"}, {"frequency_cm-1": 293, "symmetry": "Tu", "relative_intensity": 1, "raman_active": false, "kinetic_energy": "Sb 39%, Fe 34%, O 22%"}, {"frequency_cm-1": 327, "symmetry": "Tu", "relative_intensity": 2, "raman_active": false, "kinetic_energy": "Fe 30%, O 27%, Cu 27%"}, {"frequency_cm-1": 343, "symmetry": "Tg", "relative_intensity": null, "raman_active": true, "kinetic_energy": "O 77%, Cu 22%"}, {"frequency_cm-1": 360, "symmetry": "Eu", "relative_intensity": null, "raman_active": false, "kinetic_energy": "O 87%"}, {"frequency_cm-1": 374, "symmetry": "Tu", "relative_intensity": 52, "raman_active": false, "kinetic_energy": "O 39%, Cu 19%, Sb 18%"}, {"frequency_cm-1": 408, "symmetry": "Tu", "relative_intensity": 5, "raman_active": false, "kinetic_energy": "O 83%", "motion": "stretches Cu–O"}, {"frequency_cm-1": 410, "symmetry": "Tg", "relative_intensity": null, "raman_active": true, "kinetic_energy": "O 96%", "motion": "stretches Cu–O"}, {"frequency_cm-1": 424, "symmetry": "Ag", "relative_intensity": null, "raman_active": true, "kinetic_energy": "O 100%"}, {"frequency_cm-1": 452, "symmetry": "Au", "relative_intensity": null, "raman_active": false, "kinetic_energy": "O 80%"}, {"frequency_cm-1": 475, "symmetry": "Tg", "relative_intensity": null, "raman_active": true, "kinetic_energy": "O 89%", "motion": "stretches Cu–O"}, {"frequency_cm-1": 490, "symmetry": "Tu", "relative_intensity": 100, "raman_active": false, "kinetic_energy": "O 88%", "motion": "stretches Cu–O"}, {"frequency_cm-1": 498, "symmetry": "Tu", "relative_intensity": 9, "raman_active": false, "kinetic_energy": "O 85%", "motion": "stretches Cu–O"}, {"frequency_cm-1": 498, "symmetry": "Tg", "relative_intensity": null, "raman_active": true, "kinetic_energy": "O 97%"}, {"frequency_cm-1": 501, "symmetry": "Ag", "relative_intensity": null, "raman_active": true, "kinetic_energy": "O 100%", "motion": "stretches Cu–O"}, {"frequency_cm-1": 501, "symmetry": "Eg", "relative_intensity": null, "raman_active": true, "kinetic_energy": "O 100%"}, {"frequency_cm-1": 515, "symmetry": "Au", "relative_intensity": null, "raman_active": false, "kinetic_energy": "O 96%"}, {"frequency_cm-1": 555, "symmetry": "Eu", "relative_intensity": null, "raman_active": false, "kinetic_energy": "O 93%"}, {"frequency_cm-1": 556, "symmetry": "Tg", "relative_intensity": null, "raman_active": true, "kinetic_energy": "O 97%", "motion": "stretches Cu–O and Sb–O"}, {"frequency_cm-1": 592, "symmetry": "Tu", "relative_intensity": 3, "raman_active": false, "kinetic_energy": "O 92%", "motion": "stretches Sb–O"}, {"frequency_cm-1": 592, "symmetry": "Eg", "relative_intensity": null, "raman_active": true, "kinetic_energy": "O 100%", "motion": "stretches Cu–O and Sb–O"}, {"frequency_cm-1": 601, "symmetry": "Au", "relative_intensity": null, "raman_active": false, "kinetic_energy": "O 90%", "motion": "stretches Sb–O"}, {"frequency_cm-1": 612, "symmetry": "Tu", "relative_intensity": 12, "raman_active": false, "kinetic_energy": "O 94%", "motion": "stretches Sb–O"}, {"frequency_cm-1": 617, "symmetry": "Eu", "relative_intensity": null, "raman_active": false, "kinetic_energy": "O 91%", "motion": "stretches Sb–O"}, {"frequency_cm-1": 630, "symmetry": "Tu", "relative_intensity": 49, "raman_active": false, "kinetic_energy": "O 94%", "motion": "stretches Sb–O"}, {"frequency_cm-1": 670, "symmetry": "Tg", "relative_intensity": null, "raman_active": true, "kinetic_energy": "O 98%", "motion": "stretches Sb–O"}, {"frequency_cm-1": 687, "symmetry": "Tg", "relative_intensity": null, "raman_active": true, "kinetic_energy": "O 99%", "motion": "stretches Sb–O"}, {"frequency_cm-1": 705, "symmetry": "Ag", "relative_intensity": null, "raman_active": true, "kinetic_energy": "O 100%", "motion": "stretches Sb–O"}]}, "ground_state": {"method": "r²SCAN+U", "program": "dft", "energy_above_hull_meV_per_atom": 21, "magnetic_order": "ferrimagnetic"}, "notes_on_the_results": {"notes": ["The Born charges, as means over directions and each element's atoms, are 2.53 for Ca, 1.97 for Cu, 4.23 for Fe, 5.25 for Sb and −2.28 for O. A line's dipole needn't follow from the mean Born charges, since their principal values run from 1.24 to 2.54 for Cu and from −3.10 to −1.56 for O. A flat surface's strongest phonon polariton, at which the permittivity is −1, lies at 703 cm⁻¹, and most of its motion is that of lines of higher frequency than the one at 490 cm⁻¹.", "The remaining notes are on the crystal's structure and ground state.", "The crystal has moments on Cu, which has no U, and in our tests on such compounds the gap in r²SCAN+U was typically a third of HSE06's."]}, "run_times": {"this_property": ["r²SCAN+U finite-difference Γ-point phonons with their ground state (40 atoms, 32 k-points, spin-polarised): 6.9 min on 16 vCPUs (AMD EPYC).", "r²SCAN+U single point with Berry-phase polarisation, 12 runs (40 atoms, 4×4×4 k-mesh, spin-polarised): 20 to 90 s each on 16 vCPUs (AMD EPYC), summing to 14 min.", "HSE06 single point (40 atoms, 3×3×3 k-mesh, spin-polarised): 59 s on 16 vCPUs (AMD EPYC).", "HSE06 DFPT permittivity and Born charges with their ground state (40 atoms, 3×3×3 k-mesh, further k-points of its own for the field's response, spin-polarised): 8.4 min on 32 vCPUs (AMD EPYC).", "Together these used 10 vCPU-hours."]}}